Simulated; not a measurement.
{"formula": "BaMgMo2O8", "space_group": "P-3m1", "property": "large polarons", "method": {"name": "r²SCAN, by Fröhlich's model and Feynman's solution of it, from the band masses, the Born charges and the vibrations at Γ", "program": "dft", "known_error": "In our tests on six simple semiconductors and halides, the electrons' coupling lay within 20% of the value that follows from measurements in five (listed by Devreese, arXiv:cond-mat/0004497) and was half of it in CuCl (whose measured phonon we took from memory), and holes, edges of d or f bands and compounds of Pb, Bi or Po weren't tested."}, "notes": ["Masses are in electron masses, at the polar phonons' energy from each band edge, and α is the Fröhlich coupling. The model leaves out short-range forces, which can trap a carrier whatever its α.", "Here k is in the reciprocal vectors of the cell that is given.", "The remaining notes are on the crystal's structure and ground state.", "In a wide-gap oxide of Ti, V, Nb, Ta, Mo or W, the gap in r²SCAN is typically 0 to 15% below the measured edge of absorption, by our tests."], "caution": "Some of these results are doubtful; see the notes after them.", "values": {"electron_frohlich_coupling": null, "electron_polaron_binding_meV": null, "electron_polaron_mass_m_e": null, "hole_frohlich_coupling": null, "hole_polaron_binding_meV": null, "hole_polaron_mass_m_e": null, "mean_longitudinal_polar_phonon_meV": null}, "structure": {"cell": {"a": 5.715, "c": 7.141}, "sites": [["Ba", "1a", 0, 0, 0], ["Mg", "1b", 0, 0, 0.5], ["Mo", "2d", "1/3", "2/3", 0.247], ["O", "2d", "1/3", "2/3", 0.0018], ["O", "6i", 0.1626, 0.8374, 0.3199]], "relaxed_in": "r²SCAN", "starting_structure": "a calculated one from the Alexandria database"}, "ground_state": {"method": "r²SCAN", "program": "dft", "energy_above_hull_meV_per_atom": 19, "magnetic_order": "none"}, "notes_on_the_results": {"notes": ["A polar vibration is so soft that the coupling depends on small errors in the forces. The lowest polar one lies at 28 cm⁻¹, and its kinetic energy is 52% Ba and 37% O. Adding (2.5 meV)² to the square of each vibration's energy changes the coupling by more than our limit of 8%.", "ε∞ is 2.95 and ε₀ is too large to be sure of, and 1/ε∞ − 1/ε₀, as a mean over directions, is 0.265. The longitudinal polar modes that screen most lie between 5 and 118 meV. One mean stands for them only roughly. Of all this, only ε∞ counts as a value.", "Electrons, at a point near k = (0, 0.38, 0.31): the conductivity mass is 3.4, and α uses ⟨√m⟩² = 3.7. Summed over the polar modes, α is 14.01, and with a mean phonon of 25 meV the length √(ħ/2mω) is 6.4 Å. The polaron is bound by 596 meV, and its mass is 3100. With the band's anisotropy, the coupling is taken to add to the polaron's mass as α = 15.46 would in a round band. By direction and band, the masses run from about 2.1 to 7.6 or more, so one mass stands for them only roughly. The polaron's binding and mass are unsure, since so strongly coupled a carrier may well trap itself and hop, which a large polaron's model doesn't describe. None of these numbers for the electrons counts as a value, since they rest on that soft vibration, and since in r²SCAN another valley at Γ, or a flat stretch of the band, lies within 0.05 eV of their edge, and the model leaves that out.", "Holes, at Γ: the conductivity mass is 3.4, and α uses ⟨√m⟩² = 4.4. Summed over the polar modes, α is 14.68, and with a mean phonon of 26 meV the length √(ħ/2mω) is 5.8 Å. The polaron is bound by 664 meV, and its mass is 8900. With the band's anisotropy, the coupling is taken to add to the polaron's mass as α = 19.70 would in a round band. By direction and band, the masses run from about 2.3 to 38 or more, so one mass stands for them only roughly. The polaron's binding and mass are unsure, since so strongly coupled a carrier may well trap itself and hop, which a large polaron's model doesn't describe. None of these numbers for the holes counts as a value, since they rest on that soft vibration."]}, "run_times": {"this_property": ["r²SCAN DFPT Γ-point phonons, permittivity and Born charges with their ground state (12 atoms, 4×4×4 k-mesh, further k-points of its own for the field's response): 20 s on 16 vCPUs (AMD EPYC).", "r²SCAN single point with band energies (12 atoms, 4×4×4 k-mesh, bands at 197 k-points): 8 s on 16 vCPUs (AMD EPYC).", "r²SCAN single point with band energies, 4 runs (12 atoms, 4×4×4 k-mesh): from 6 s (bands at 1 k-point) to 14 s (bands at 56 k-points) on 4 vCPUs (AMD EPYC), summing to 35 s.", "Together these used 9.8 vCPU-minutes."]}}